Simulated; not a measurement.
{"formula": "CaSnVF6", "space_group": "P-31c", "property": "lattice thermal conductivity", "of": {"temperature_K": 300}, "method": {"name": "harmonic phonons by finite displacements in r²SCAN+U", "program": "Our DFT code for the forces and phonopy 4.13 for the interpolation, with our own scripts for the force constants and sums", "known_error": "In our tests of r²SCAN, 11 of 136 crystals with a measured structure had an imaginary mode, and in 7 crystals whose lowest mode was at 20i to 73i cm⁻¹, VASP's lay within 9 cm⁻¹ of it."}, "notes": ["The values leave out spin–orbit coupling.", "The remaining notes are on the crystal's structure and ground state.", "In our tests on five chlorides and bromides, the gap in r²SCAN with a U was up to 1.5 eV too narrow. We have tested no fluoride, whose gap may be several eV too narrow.", "r²SCAN+U can choose the wrong magnetic order, or give one to a crystal that really has none."], "caution": "Some of these results are doubtful; see the notes after them.", "values": {"conductivity_W_per_m_K": null}, "structure": {"cell": {"a": 5.732, "c": 9.823}, "sites": [["Ca", "2c", "1/3", "2/3", 0.25], ["Sn", "2b", 0, 0, 0], ["V", "2d", "2/3", "1/3", 0.25], ["F", "12i", 0.0217, 0.3615, 0.6361]], "relaxed_in": "r²SCAN+U (U = 1 eV on V)", "starting_structure": "a calculated one from the Alexandria database"}, "ground_state": {"method": "r²SCAN+U", "program": "our DFT code", "energy_above_hull_meV_per_atom": 126, "magnetic_order": "ferromagnetic", "kind_of_order_is_decided_in_this_method": false}, "notes_on_the_results": {"notes": ["No conductivity was calculated, since the Boltzmann equation needs every phonon to be real.", "There are imaginary modes at 2 of the 4 wavevectors that were calculated. The lowest calculated mode is 63i cm⁻¹ at Γ. It has 93% of its kinetic energy on F, and moves the atoms mostly perpendicular to c. F moves furthest. So the crystal would distort at 0 K, unless zero-point motion prevents it. Heat can make such a structure stable, which harmonic phonons can't show.", "The remaining notes are on the crystal's structure and ground state.", "The magnetic order is undecided, since the lowest states are too close to rank with confidence.", "The gap depends on the order: in r²SCAN+U and on the same k-points, another state, with opposed spins and no net moment, has a gap that is 0.08 eV wider."]}, "run_times": {"this_property": ["Our DFT code, r²SCAN+U single point (18 atoms, 96 k-points, spin-polarised): 29 s on 4 vCPUs (AMD EPYC).", "Our DFT code, r²SCAN+U single point, 47 runs (spin-polarised): from 21 s (18 atoms, 96 k-points) to 70 s (36 atoms, 48 k-points) on 16 vCPUs (AMD EPYC), summing to 37 min.", "Our DFT code, PBEsol+U single point, 2 runs (18 atoms, spin-polarised): 12 s (48 k-points) and 20 s (196 k-points) on 4 vCPUs (AMD EPYC).", "Our DFT code, PBEsol+U relaxation (18 atoms, 48 k-points, spin-polarised, 7 steps): 11 s on 16 vCPUs (AMD EPYC).", "Our DFT code, PBEsol+U single point with band energies, 3 runs (18 atoms, 196 k-points, spin-polarised): from 10 s (bands at 15 k-points) to 18 s (bands at 52 k-points) on 16 vCPUs (AMD EPYC), summing to 42 s.", "Our DFT code, PBEsol+U DFPT permittivity and Born charges with their ground state (18 atoms, 75 k-points, further k-points of its own for the field's response, spin-polarised): 37 s on 16 vCPUs (AMD EPYC).", "phonopy, phonon spectrum and thermal properties from given force constants (18 atoms): 5 s on 4 vCPUs (AMD EPYC).", "phonopy, phonon density of states from given force constants (18 atoms): 3 s on 4 vCPUs (AMD EPYC).", "Together these used 10 vCPU-hours."]}}